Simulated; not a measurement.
{"material": "amorphous La₂O₃", "nominal_atomic_percent": {"La": 40.0, "O": 60.0}, "how_its_cells_were_made": "The learned potential PET-MAD-S 1.6 cooled 6 melts of about 100 atoms (starting temperature 3900 to 4300 K) at 85 to 280 K/ps, with its pressure corrected to DFT's, to 45% of their starting temperature, and then to 300 K in a few ps. VASP, in r²SCAN+rVV10 without spin, then relaxed each glass's atoms and volume at 0 K. Springs kept the hot anions from pairing. So fast a quench leaves more disorder than a real glass has, and the composition may really crystallise or unmix.", "cell": "Number 3 of 6. One cell's values scatter about the glass's.", "atoms_in_the_cell": {"La": 40, "O": 60}, "structure": {"method": "A learned potential's quench, last relaxed in r²SCAN+rVV10 by our DFT code.", "cubic_cell_side_angstrom": 11.973, "positions_angstrom": {"La": [[11.39, 4.26, 7.92], [10.71, 9.97, 0.68], [8.87, 8.46, 3.58], [1.95, 0.69, 1.65], [3.23, 11.85, 5.52], [8.79, 1.5, 7.31], [3.8, 4.83, 6.89], [5.23, 1.66, 11.77], [0.88, 6.16, 3.21], [2.73, 11.21, 9.83], [11.9, 9.3, 9.21], [11.05, 7.14, 6.16], [7.18, 6.36, 6.35], [11.96, 0.38, 7.12], [4.58, 7.21, 3.81], [1.37, 3.04, 5.0], [8.69, 1.19, 1.47], [3.55, 4.16, 1.92], [7.54, 11.03, 10.5], [6.57, 7.96, 0.34], [2.41, 8.27, 7.01], [5.74, 9.79, 6.27], [9.86, 3.85, 4.27], [7.56, 4.85, 1.63], [3.23, 8.93, 0.53], [5.22, 11.27, 2.48], [5.01, 4.99, 10.48], [5.79, 2.65, 4.52], [10.77, 11.86, 3.92], [8.49, 3.53, 10.24], [9.01, 10.02, 7.09], [1.38, 9.53, 3.74], [2.29, 2.84, 9.64], [11.17, 0.85, 10.51], [5.48, 1.26, 8.04], [1.52, 6.42, 10.37], [4.91, 8.11, 9.21], [11.87, 3.56, 0.76], [8.81, 7.16, 9.61], [10.49, 6.66, 0.76]], "O": [[6.61, 3.62, 11.85], [3.56, 9.37, 5.17], [1.09, 7.7, 5.15], [4.66, 7.32, 6.76], [5.15, 8.97, 1.94], [4.11, 7.12, 11.5], [6.69, 0.09, 0.69], [2.5, 7.94, 2.55], [7.26, 11.5, 7.77], [5.63, 9.64, 10.81], [1.02, 1.77, 11.73], [10.31, 9.2, 5.23], [11.44, 7.77, 10.91], [1.66, 3.65, 7.34], [3.51, 3.63, 11.61], [0.45, 4.33, 10.09], [7.16, 8.41, 7.82], [5.44, 5.72, 2.08], [6.95, 2.41, 6.46], [7.75, 3.05, 3.1], [0.37, 10.73, 11.05], [0.3, 11.02, 2.18], [11.2, 8.15, 2.45], [0.93, 5.72, 0.79], [9.74, 11.95, 5.96], [10.52, 4.88, 2.33], [9.24, 10.82, 2.53], [5.51, 11.88, 4.76], [10.9, 2.6, 6.15], [3.69, 2.28, 5.66], [5.68, 4.97, 5.32], [1.03, 0.63, 4.96], [4.2, 10.94, 7.72], [3.48, 11.37, 0.34], [9.81, 2.56, 11.9], [4.71, 3.56, 8.58], [7.07, 1.51, 9.81], [2.49, 8.81, 9.7], [10.4, 11.24, 8.64], [10.24, 2.42, 8.94], [6.75, 8.24, 4.77], [8.55, 8.96, 11.29], [8.28, 7.14, 1.78], [1.22, 0.87, 8.96], [3.02, 11.25, 3.21], [2.93, 5.25, 4.04], [10.12, 8.29, 8.06], [1.5, 3.08, 2.53], [11.83, 5.0, 5.08], [0.62, 6.93, 8.07], [9.49, 11.72, 11.71], [1.18, 10.31, 7.23], [4.47, 1.96, 2.14], [9.05, 6.3, 5.0], [9.07, 5.22, 8.23], [8.93, 5.47, 11.45], [6.55, 6.72, 10.16], [10.48, 1.88, 2.9], [4.01, 1.12, 9.88], [3.44, 5.99, 8.97]]}}, "density": {"method": "The volume that VASP's r²SCAN+rVV10 gave after the learned potential's quench.", "known_error": "It was 4% from the measured density (root mean square) in 45 oxide glasses and dense films.", "g_per_cm3": 6.3}, "thermal_conductivity": {"method": "Calculated by the harmonic theory of Allen and Feldman, in r²SCAN+rVV10 without spin, by our plane-wave PAW DFT code. That relaxed the cell's atoms again at its volume, to 0.003 eV/Å, and found its force constants by perturbation theory, at 500 eV and Γ. They were interpolated to 4×4×4 wavevectors, with the long-ranged forces of the Born charges. A mode's diffusivity sums its couplings to the others by the heat flux, and we gave that sum's delta function a Gaussian's standard deviation of 0.73 meV, which is four spacings of the lower half of the modes. The modes have Bose–Einstein statistics, and the structure is frozen at every temperature. Anharmonicity, the long free paths of sound waves, any electrons' heat and a film's interfaces are left out.", "known_error": "It usually reads low, and it failed its check on films. For about 55 bulk oxide glasses at room temperature, it gave a median 0.8 of the measured value, and 0.65 to 1.1 for eight in ten. About a quarter of those were measured as diffusivities, which we multiplied by our own heat capacities. For 19 oxide and nitride films the median was 0.8 too, but that range was 0.5 to 1.6, and it predicted the changes between one laboratory's films no better than assuming none. In–Zn and In–Ga–Zn oxides read 0.45 to 0.75, and no oxide of Hf or Zr could be checked. Other temperatures are nearly unchecked, and the cold values can be much lower still, as Si₃N₄'s was at 100 K.", "cautions": ["Some of these results are doubtful; see the notes after them."], "at_300_k_w_per_m_k": 0.762, "along_x_y_and_z_at_300_k_w_per_m_k": [0.743, 0.787, 0.756], "by_temperature_w_per_m_k": {"100 K": 0.475, "150 K": 0.606, "200 K": 0.684, "250 K": 0.732, "300 K": 0.762, "400 K": 0.796, "500 K": 0.813, "600 K": 0.823}, "notes_on_the_results": {"cautions": ["In this cell, some interpolated modes away from Γ are imaginary, and are left out."]}}, "dielectric_response": {"method": "Perturbation theory in r²SCAN+rVV10 by our DFT code, on a shifted 2×2×2 mesh, with the ions' part from the harmonic modes at Γ. One soft mode can dominate that part in a cell.", "known_error": "These weren't themselves checked against measurements. In 356 oxide cells both constants were a median 2% above those of a method in VASP, whose static constant erred by about 25% against measured oxides. That one was 1.6 to 1.8 times too high for five of nine films with much La or Zr, and only 0.4 to 0.6 of the four highest measured constants, those of Nb₂O₅, SrTa₂O₆, LaLuO₃ and a bismuth borate.", "electronic_dielectric_constant": 4.43, "static_dielectric_constant": 38.8, "mean_born_charges_e": {"La": 4.06, "O": -2.71}}, "notes_on_the_results": {"remarks": ["2 of the 6 melts showed Bragg peaks at first, and ended amorphous only when cooled again, faster."]}, "run_times": ["r²SCAN+rVV10 relaxation, perturbation theory with a field and Allen–Feldman sums in our DFT code (100 atoms): 453 s on 16 vCPUs (AMD EPYC)."]}